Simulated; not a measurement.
{"film": "amorphous Ga–Zn oxide (Ga:Zn = 1:5)", "defect": "one H in an oxygen vacancy", "method": "Plane-wave PAW DFT in VASP 6.6.1, with the potentials In_d, Ga_d_GW, Zn, O and H, at 450 eV, in a periodic amorphous cell of about 72 metal atoms, made self-consistent at the one k-point (¼, ¼, ¼). Each run begins with a rough one in PBEsol, which in a charged cell gives a BRMIX warning, as it starts from neutral atoms. Every run is a single point at a structure that r²SCAN relaxed in our DFT code, in a cell that a learned potential had quenched. A defect's structure is a minimum from a search about one site. It needn't be the lowest there, nor its charge the stable one. The cell has one defect for about 100 O, and a uniform background cancels any charge. Its O are matched to the perfect film's by the least movement, which also names any vacant site, and a distance from the defect is from the nearest of that site and its H. r²SCAN and LAK are meta-GGAs, and HSE06 is a screened hybrid. A shift is a core electron's binding energy, as XPS sees it, less its element's mean in the perfect cell. An initial-state shift has no hole, and is that of the depth of r²SCAN's 1s level, for the metals too. A shift with the hole comes from the cost in total energy of taking an electron from one atom's O 1s, In 3d, Ga 2p or Zn 2p shell and out of the cell, while the valence electrons relax, without spin, and the atoms and the other core electrons are held. That cost less the 1s level's depth is set against its mean over eight O, or two atoms of that metal, drawn at random from the perfect cell, and the difference is added to the initial-state shift. A defect's cell is aligned with the perfect one on the levels of the half of the atoms that lie furthest from the defect. The atoms described are any hydroxyl's O, the nearest metal to any H on metal and, where electrons are trapped, the nearby metal or pair of metals whose spheres gain most s electrons in r²SCAN. Beside an H, those must also match the metals that hold the electrons in our DFT code. If that leaves no O or no metal, the most changed one is added, which is that within 4 Å whose 1s level the defect moves most, up or down. In, Ga and Zn count as bonded to O within 2.65, 2.35 and 2.5 Å, and to H within 2.45, 2.2 and 2.25, and H to O within 1.3.", "film's_making": "The film is modelled by 7 cubic, periodic and stoichiometric cells of 150 atoms, with no surface and no hydrogen of their own. A learned potential cooled each from a melt, at 30 K/ps from 1,900 to 700 K, at no pressure. Most compositions were cooled more slowly, but those like this one then tend to crystallise. 1 more of this film's cells was dropped for beginning to crystallise. r²SCAN relaxed the cells to zero pressure, though a cube keeps a shear stress of about 1 GPa, and aged them: it put a vacancy (neutral, and +2) or a proton at each O, or a hydride beside each metal atom, relaxed, undid that and relaxed again, and kept any form that was over 0.04 eV lower with no O–O or metal–metal bond. A wider search can still find lower ones. A sputtered or ALD film isn't made so, and its structure may differ.", "known_errors": "An initial-state shift can have the wrong sign beside a defect: in our first 450 or so defects, r²SCAN's hole added 0.4 to 1.0 eV at a hydroxyl, and took 0.3 to 1.0 eV from a metal with trapped electrons, 0.2 ± 0.1 from a hydride's metal and 0.1 ± 0.2 from an O beside a vacancy. Beside a charged defect that was alone, with no free carriers, the shifts would be roughly 0.2 eV higher for each positive charge and lower for each negative one, which can be 100% of them, and that isn't added. The few drawn atoms leave the zero of the shifts with a hole unsure by about 0.04 eV, or 8% of a shift of 0.5 eV. In five defects' cells, a cutoff of 600 eV or four k-points moved r²SCAN's shifts by at most 0.01 eV, or 2% of their mean size. Between gases, such shifts were within about 5% of those of PySCF with all electrons, though each metal had only two or three gases. No larger cell was tried, and no second code has repeated a film.", "lab_check": "Against hydroxyls' measured O 1s shifts in eight crystalline hydroxides and oxyhydroxides, r²SCAN's were 14% (0.16 eV) off on average, mostly too small, which passes our bar of 25%. LAK's and HSE06's were 12% off. In amorphous InGaZnO₄, ZnGa₂O₄ and ZnAl₂O₄, seven separations of O 1s from a metal's line, less the same in that metal's own oxide, were 92% (0.23 eV) off in r²SCAN, which misses that bar, though the sources themselves scatter by 0.1 to 0.3 eV. The shifts of metal–metal bonds in GaSe and InSe had the right sign and were 33% too small, but are too few for a test. No shift at a vacancy or a hydride was checked.", "series": "XPS shifts: single H atoms in oxygen vacancies in amorphous Ga–Zn oxide (Ga:Zn = 1:5)", "cell": {"name": "cell 2, site 108, from a later search", "atoms_with_no_defect": "Ga12 Zn60 O78", "side_Å": 12.43, "film's_density_g/cm³": 5.27}, "charge": "−1", "hydrogen_is": "H on metal", "metals_about_the_vacant_site_in_the_perfect_film": "Zn4", "atoms_within_4_Å_of_the_defect_or_described_below,_by_their_numbers_in_this_cell,_xyz_in_Å": "the vacant site: 0.82 -1.06 -1.27; H 149: 0.00 0.00 0.00; Zn 43: -0.33 0.01 -1.69; Zn 17: 0.01 0.31 1.77; Zn 16: 0.06 -2.61 -1.89; Zn 69: 1.98 -1.36 -2.66; Zn 20: 0.67 -2.03 1.01; O 108: -0.84 -2.83 -0.08; O 123: 1.56 1.47 1.71; O 94: -1.70 1.19 1.87; O 100: -2.30 -0.63 -1.50; O 117: 2.41 -1.26 1.14; Ga 11: -1.77 2.41 0.54; O 114: -0.37 -1.44 2.68; O 127: -0.31 3.04 -0.45; O 148: 0.09 1.60 -2.83; Zn 68: 1.60 2.79 0.17; O 132: 2.33 -0.13 -4.09; O 77: -1.24 -2.72 -3.35; Zn 27: 3.17 0.46 1.05; O 81: 0.95 -4.39 -1.86; Zn 63: -2.67 -2.21 -0.46; O 90: 3.30 -2.91 -2.94; O 93: 4.00 0.38 -0.78; Zn 14: 2.19 -4.51 -0.37; O 146: 1.46 -3.83 1.30; Zn 59: -2.14 -2.21 2.42; O 88: -3.19 2.23 -0.58", "about_this_form": ["The perfect film here is a lower form of the cell, to which the search for this defect led, though the drawn atoms are the first form's.", "Its H is bonded as at charge +1, and metals nearby trap the two further electrons. Except in Ga-rich films with no In, such forms nearly always lie over their site's form at +1 in HSE06, even with the Fermi level at the conduction edge."], "atoms": [{"line": "O 1s of atom 93", "is": "the most changed O within 4 Å", "neighbours_(and_how_many_O_each_metal_has)": "Ga at 1.84 Å (4 O), Zn at 1.91 Å (4 O), Zn at 2.02 Å (4 O)", "from_the_defect_Å": 3.53, "in_the_perfect_film": "Ga at 1.90 Å (4 O), Zn at 1.98 Å (4 O), Zn at 2.14 Å (4 O), Zn at 2.20 Å (4 O)", "moved_from_there_Å": 0.27, "initial-state_shift_in_r²SCAN_eV": -0.56, "of_which_the_change_from_the_perfect_film_eV": -0.74, "shift_with_the_hole_eV": {"r²SCAN": -0.57, "LAK": -0.56, "HSE06": -0.61}}, {"line": "Zn 2p of atom 43", "is": "the nearest metal to an H on metal", "neighbours": "O at 2.00 and 2.08 Å; H at 1.72 Å; nearest metal Zn at 2.65 Å", "from_the_defect_Å": 1.62, "in_the_perfect_film": "O at 1.93, 1.96 and 2.00 Å; nearest metal Zn at 2.92 Å", "moved_from_there_Å": 0.43, "initial-state_shift_in_r²SCAN_eV": 0.93, "of_which_the_change_from_the_perfect_film_eV": 0.43, "shift_with_the_hole_eV": {"r²SCAN": 0.23, "LAK": 0.22, "HSE06": 0.19}}, {"line": "Zn 2p of atom 69", "is": "a metal with a share of the trapped electrons", "neighbours": "O at 1.92 and 2.05 Å; nearest metal Zn at 2.41 Å", "from_the_defect_Å": 1.84, "in_the_perfect_film": "O at 1.96, 2.00, 2.13 and 2.14 Å; nearest metal Zn at 2.98 Å", "moved_from_there_Å": 0.86, "s_electrons_gained_in_r²SCAN": 0.16, "initial-state_shift_in_r²SCAN_eV": 0.85, "of_which_the_change_from_the_perfect_film_eV": 0.81, "shift_with_the_hole_eV": {"r²SCAN": 0.18, "LAK": 0.16, "HSE06": 0.12}}, {"line": "Zn 2p of atom 16", "is": "a metal with a share of the trapped electrons", "neighbours": "O at 1.95, 1.99 and 2.04 Å; nearest metal Zn at 2.41 Å", "from_the_defect_Å": 1.83, "in_the_perfect_film": "O at 1.91, 1.93, 1.97 and 2.05 Å; nearest metal Zn at 2.83 Å", "moved_from_there_Å": 0.22, "s_electrons_gained_in_r²SCAN": 0.07, "initial-state_shift_in_r²SCAN_eV": 0.53, "of_which_the_change_from_the_perfect_film_eV": 0.7, "shift_with_the_hole_eV": {"r²SCAN": -0.21, "LAK": -0.24, "HSE06": -0.32}}], "other_atoms_within_4_Å": {"columns": "the atom (and its neighbours), its distance from the defect in Å, its initial-state shift in r²SCAN, and the change in that from the perfect film, in eV", "rows": ["Zn 17 (3 O and 1 H, was 3 O) 1.80 0.27 -0.29", "Zn 20 (4 O, was 5 O) 2.37 -0.05 0.14", "O 108 (Zn4) 2.70 0.29 0.10", "O 123 (Zn4) 2.74 -0.10 -0.25", "O 94 (GaZn2) 2.79 -0.23 -0.16", "O 100 (Zn4) 2.82 -0.19 -0.20", "O 117 (Zn3) 2.91 -0.96 -0.04", "Ga 11 (4 O) 3.04 0.09 0.01", "O 114 (Zn4) 3.06 0.24 -0.03", "O 127 (Ga2Zn2, was Ga2Zn) 3.09 0.20 -0.04", "O 148 (GaZn2) 3.17 -0.08 0.03", "Zn 68 (4 O) 3.22 -0.09 -0.08", "O 132 (Zn4) 3.33 -0.09 0.09", "O 77 (GaZn2) 3.36 -0.37 -0.28", "Zn 27 (4 O) 3.37 -0.63 -0.49", "O 81 (Zn4) 3.38 -0.03 -0.17", "Zn 63 (4 O) 3.49 -0.05 -0.07", "O 90 (Zn4) 3.52 0.14 0.00", "Zn 14 (4 O) 3.82 -0.10 0.01", "O 146 (Zn5) 3.83 -0.45 -0.04", "Zn 59 (3 O) 3.91 0.72 0.15", "O 88 (GaZn2) 3.94 -0.07 0.00"]}, "initial-state_shifts_in_r²SCAN_of_the_cell's_77_O": {"mean_change_from_the_perfect_film_of_the_15_within_4_Å_eV": -0.11, "greatest_eV": {"here": 0.77, "at_the_same_sites_in_the_perfect_film": 0.82}, "number_over_+0.8_eV": {"here": 0, "at_the_same_sites_in_the_perfect_film": 1}}, "rough_addition_to_the_shifts_beside_the_defect_if_it_were_alone,_with_no_background_or_free_carriers,_as_a_point_charge_in_the_film's_calculated_static_permittivity_eV": -0.24, "mean_seconds_for_one_hole_on_16_vCPUs,_with_the_last_two_starting_from_r²SCAN's_orbitals": {"the start in PBEsol": 240, "r²SCAN": 258, "LAK": 270, "HSE06": 2174}, "run_times": ["r²SCAN ground state, with core levels and field gradients, in VASP, 2 runs (150 atoms): 398 to 549 s each on 16 vCPUs (AMD EPYC, Intel Xeon).", "single points with a core hole in r²SCAN, then LAK, then HSE06, in VASP, 4 runs (150 atoms): 1,957 to 3,654 s each on 16 vCPUs (AMD EPYC, Intel Xeon).", "LAK ground state, with core levels and field gradients, in VASP (150 atoms): 536 s on 16 vCPUs (AMD EPYC).", "HSE06 ground state, with core levels and field gradients, in VASP (150 atoms): 2,504 s on 16 vCPUs (AMD EPYC)."]}